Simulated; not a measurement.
{"material": "amorphous Hf₂Si₂O₅N₂", "defect": "interstitial H", "method": "These results are calculated by density functional theory, in the hybrid HSE06 unless a key names another functional. The film is modelled by 6 periodic cells, with no surface, which were chosen from 12 for a low energy, a wide gap and few dangling bonds. First the learned potential PET-MAD-S 1.6 quenched them from the melt at about 70 K/ps, with springs to keep hot anions from pairing. r²SCAN then aged each by keeping whichever of over 100 local disturbances lowered it, and r²SCAN+rVV10 relaxed it to zero stress. Plain r²SCAN then relaxed its atoms once more. Each site is a random hollow of a cell. The film only relaxes about the defect, and isn't melted or annealed with it, so an impurity that was there during growth may be bonded otherwise. The search can move the defect by a bond or more, and to another place at each charge. Our plane-wave PAW DFT code relaxed each charge at fixed volume and spin, first in r²SCAN (500 eV) from distorted starts and from the neighbouring charges' structures, and then in HSE06 (450 eV) from the best of those, at Γ. Spin–orbit coupling and zero-point motion are left out. Charged cells have Kumagai and Oba's correction, and vertical levels that of Gake et al., both in our own code, with the film's dielectric constants from perturbation theory in r²SCAN, at Γ in one to three of its cells.", "known_error": "In our tests, mostly on vacancies, H and main-group guests in oxides and nitrides, a site's thermodynamic level in HSE06 moved by 0.05 eV in VASP at the same structures (root mean square), by 0.2 in a cell four times as large, and by 0.2 with 60% more starts, which moved a mean of six sites by 0.1. Most hardly moved, and a few by 1 eV or more. Those starts moved HSE06's vertical levels by 0.4 eV, and formation energies in both HSE06 and r²SCAN by 0.2, apart from two sites in Si₃N₄. Where we compared them, HSE06's gaps of such cells lay from about 1.5 eV under measured ones (SiO₂ and AlN) to about 1 over (Nb₂O₅), so whether a level near an edge is in a real film's gap isn't settled.", "check_against_measurements": "We found no measured level of an identified defect in an amorphous nitride. In HSE06, eleven vertical levels in amorphous oxides were 0.9 eV from measured absorption, photoemission and detrapping energies (root mean square), which misses our bar of 0.6, though an absorption also has the attraction that these leave out. The error in a change was 1.2 eV, against 2.1 for predicting none. HSE06's thermodynamic levels in two silicate glasses failed against redox potentials in melts: under 80% of pairs were in order, and changes were worse than predicting none. A melt compensates each charge and these cells don't, and the errors follow the defect's charge, by about 1 eV for each unit.", "definitions": "A level is the Fermi level at which two relaxed charges are equal in energy, whatever barrier lies between them. A vertical level keeps the atoms of its first charge, and has no attraction between electron and hole. Each method's edges are its own highest filled and lowest empty levels of the same cell with nothing added. They can be tail states, and they and the film's own traps can lie on the miscoordinated atoms that a fast quench leaves. U is the level at which a charge gains an electron less that at which it loses one. It is given only at sites where every carrier is on or beside the defect, so its mean needn't be the difference of the mean levels. A carrier counts as spread if under about half of it lies in a sphere of 15 atoms' volume. So small a cell can't hold a shallow, hydrogen-like state. A state with no unpaired electron is spin-restricted. Each method has its own state of each charge, which is the lowest that it found, except that one with a spread carrier has to be 0.7 eV lower to count, and one with a carrier trapped elsewhere 0.5 eV. Charges that weren't tried can be lower, as the film itself can trap further carriers. A bond is any contact within 0.45 Å of the covalent radii's sum that no third atom bridges at over 80°. Formation energies have the Fermi level at the method's own valence edge, and exchange atoms with H₂ molecules. They leave out what the glass itself gained, where undoing the defect shows a gain. An atom's spin or share is that in its Voronoi cell.", "charges_tried": ["+1", "0", "−1"], "site": "2 of 6", "place_angstrom": [3.71, 5.56, 7.41], "the_host_cells_atoms_by_number_of_bonds_in_r2scan": {"Hf": {"5": 5, "6": 8, "7": 7}, "N": {"3": 13, "4": 7}, "O": {"2": 19, "3": 27, "4": 4}, "Si": {"4": 20}}, "structure_before_relaxing_made_from_the_r2scan_host": {"lattice_angstrom": [[11.455, 0.449, -0.121], [0.453, 11.034, -0.232], [-0.119, -0.224, 11.105]], "positions_angstrom": {"Hf1": [3.42, 9.98, 8.93], "Hf2": [8.61, 2.33, 2.65], "Hf3": [7.91, 3.06, 6.14], "Hf4": [0.25, 1.92, 4.17], "Hf5": [-0.2, 7.0, 1.95], "Hf6": [10.84, 3.93, 0.81], "Hf7": [9.55, 0.52, 7.88], "Hf8": [0.76, 9.98, 2.59], "Hf9": [3.11, 8.39, 0.63], "Hf10": [9.37, 10.28, 3.95], "Hf11": [5.69, 11.09, 10.83], "Hf12": [2.98, 0.39, 5.94], "Hf13": [1.41, 6.32, 4.52], "Hf14": [5.5, 1.24, 3.21], "Hf15": [6.29, 0.53, 7.94], "Hf16": [3.27, 5.1, 10.76], "Hf17": [2.29, 0.94, 0.86], "Hf18": [9.76, 4.88, 4.41], "Hf19": [0.36, 7.86, 10.0], "Hf20": [6.05, 4.34, 3.21], "N21": [8.46, 10.96, 8.68], "N22": [3.08, 7.4, 5.21], "N23": [2.16, 9.98, 4.39], "N24": [2.19, 0.65, 9.81], "N25": [6.29, 5.25, 1.44], "N26": [8.78, 5.88, 8.66], "N27": [7.44, 10.06, -0.13], "N28": [10.71, 1.06, 9.57], "N29": [4.09, 0.1, 4.29], "N30": [2.78, 10.25, 1.85], "N31": [2.93, 9.82, 6.92], "N32": [2.13, 4.4, 4.07], "N33": [8.01, 3.86, 4.06], "N34": [10.63, 3.36, 5.56], "N35": [4.58, 7.02, 0.16], "N36": [9.26, 3.08, 7.87], "N37": [-0.98, 0.41, 3.71], "N38": [7.49, 3.8, 10.07], "N39": [7.73, 6.61, -0.03], "N40": [6.3, 3.1, 7.65], "O41": [0.54, 2.04, 8.01], "O42": [11.2, 4.92, 7.79], "O43": [0.82, 2.33, 11.0], "O44": [6.53, 8.11, 1.75], "O45": [3.91, 3.89, 6.26], "O46": [6.66, 2.59, 2.12], "O47": [4.42, 1.39, 6.95], "O48": [11.1, 9.52, 8.19], "O49": [9.49, 1.88, 0.83], "O50": [5.96, 2.63, 5.14], "O51": [1.79, 2.24, 2.57], "O52": [4.78, 4.09, 9.86], "O53": [4.21, 9.72, 10.9], "O54": [8.69, 5.34, 6.08], "O55": [2.98, 4.32, 1.33], "O56": [10.85, 6.48, 3.82], "O57": [11.58, 5.56, 1.39], "O58": [7.63, 0.85, 3.7], "O59": [8.05, 1.13, 6.52], "O60": [10.55, 3.53, 2.95], "O61": [0.82, 8.05, 5.99], "O62": [8.17, 8.98, 4.8], "O63": [8.71, 8.35, 9.28], "O64": [10.08, 4.25, 10.18], "O65": [1.64, 4.99, 6.46], "O66": [6.53, 10.06, 6.5], "O67": [4.14, 8.42, 3.0], "O68": [2.09, 8.86, 9.95], "O69": [10.26, 7.17, 10.86], "O70": [8.84, 4.33, 1.4], "O71": [5.84, 1.65, 9.82], "O72": [10.96, 9.1, 3.27], "O73": [1.96, 2.2, 5.59], "O74": [1.64, 7.04, 2.75], "O75": [5.02, 5.92, 3.86], "O76": [0.81, 6.73, 8.41], "O77": [0.7, 11.24, 0.86], "O78": [10.0, 7.54, 6.67], "O79": [10.16, 10.33, -0.39], "O80": [4.31, 3.11, 3.25], "O81": [2.22, 4.58, 9.08], "O82": [7.4, 7.52, 6.89], "O83": [6.23, 10.66, 1.88], "O84": [4.2, 1.37, 1.28], "O85": [5.68, 8.14, 5.05], "O86": [5.38, 10.52, 8.83], "O87": [10.32, 10.22, 5.98], "O88": [8.74, 9.53, 2.18], "O89": [1.95, 6.81, -0.15], "O90": [0.68, 8.61, 1.0], "Si91": [4.51, 7.39, 4.28], "Si92": [2.3, 8.82, 5.71], "Si93": [6.16, 6.86, 0.78], "Si94": [6.97, 8.68, 5.82], "Si95": [10.39, 0.79, 0.0], "Si96": [8.6, 9.83, 9.92], "Si97": [8.82, 6.91, 10.03], "Si98": [7.32, 9.5, 1.47], "Si99": [8.88, 4.2, 9.13], "Si100": [0.72, 1.46, 9.56], "Si101": [10.81, 3.46, 7.26], "Si102": [5.08, 2.83, 6.51], "Si103": [8.71, 6.62, 7.13], "Si104": [3.57, 9.97, 3.29], "Si105": [2.44, 3.81, 5.62], "Si106": [7.65, 4.93, 0.45], "Si107": [1.17, 5.21, 8.08], "Si108": [10.91, 8.87, 6.72], "Si109": [6.04, 3.24, 9.4], "Si110": [2.82, 3.57, 2.73], "H111": [3.71, 5.56, 7.41]}}, "gap_in_hse06_ev": 4.17, "gap_in_r2scan_ev": 3.25, "levels": [{"charges": "+1/0", "above_valence_edge_in_hse06_ev": 3.1, "below_conduction_edge_in_hse06_ev": 1.07, "above_valence_edge_in_r2scan_ev": 2.45, "notes_on_hse06": ["Here a carrier lies mainly on the film's atoms beyond the defect's first neighbours at charge 0, in a trap that the film has anyway or that the defect made."]}, {"charges": "0/−1", "above_valence_edge_in_hse06_ev": 2.43, "below_conduction_edge_in_hse06_ev": 1.74, "above_valence_edge_in_r2scan_ev": 1.66, "notes_on_hse06": ["Here a carrier lies mainly on the film's atoms beyond the defect's first neighbours at charge 0, in a trap that the film has anyway or that the defect made."]}, {"charges": "+1/−1", "above_valence_edge_in_hse06_ev": 2.77, "below_conduction_edge_in_hse06_ev": 1.41, "above_valence_edge_in_r2scan_ev": 2.06}], "states_in_hse06": [{"charge": "+1", "unpaired_electrons": 0, "carriers": "on or beside the defect", "lowest_of_the_charges_tried_at_fermi_levels": "below 2.77 eV", "formation_energy_in_hse06_ev": -2.62, "formation_energy_in_r2scan_ev": -1.94, "correction_included_in_hse06_ev": 0.19, "bonds_of_the_added_H": "N at 1.02 Å", "unpaired_electrons_tried_in_either_method": [0], "starts": {"HSE06": 1, "r²SCAN": 20}, "largest_force_ev_per_angstrom": 0.033, "relaxed_positions_of_atoms_that_moved_over_0.15_angstrom": {"H111": [3.4, 6.91, 6.17]}}, {"charge": "0", "unpaired_electrons": 1, "carriers": "some trapped elsewhere in the film", "formation_energy_in_hse06_ev": 0.48, "formation_energy_in_r2scan_ev": 0.51, "bonds_of_the_added_H": "N at 1.02 Å", "atoms_with_most_spin": [{"atom": "Hf4", "spin": 0.3, "from_the_added_atom_angstrom": 6.1, "bonds": "O at 2.02, N at 2.05, N at 2.10, O at 2.24, O at 2.26 Å"}, {"atom": "Hf12", "spin": 0.29, "from_the_added_atom_angstrom": 4.7, "bonds": "N at 2.02, O at 2.11, O at 2.11, N at 2.12, N at 2.34 Å"}], "other_minima": [{"uncorrected_energy_over_this_in_hse06_ev": 1.76, "unpaired_electrons": 1}], "unpaired_electrons_tried_in_either_method": [1], "starts": {"HSE06": 2, "r²SCAN": 24}, "largest_force_ev_per_angstrom": 0.037, "relaxed_positions_of_atoms_that_moved_over_0.15_angstrom": {"Hf12": [2.78, 0.42, 5.8], "N22": [3.21, 7.32, 5.33], "N23": [2.23, 9.73, 4.34], "O73": [1.95, 2.36, 5.66], "H111": [3.45, 6.78, 6.16]}}, {"charge": "−1", "unpaired_electrons": 0, "lowest_of_the_charges_tried_at_fermi_levels": "above 2.77 eV", "formation_energy_in_hse06_ev": 2.92, "formation_energy_in_r2scan_ev": 2.17, "correction_included_in_hse06_ev": 0.09, "bonds_of_the_added_H": "Si at 1.50 Å", "unpaired_electrons_tried_in_either_method": [0], "starts": {"HSE06": 1, "r²SCAN": 16}, "largest_force_ev_per_angstrom": 0.03, "relaxed_positions_of_atoms_that_moved_over_0.15_angstrom": {"Hf4": [0.3, 1.72, 4.19], "N23": [1.96, 10.79, 4.13], "N37": [-1.17, 0.41, 3.61], "O53": [4.27, 9.61, 10.8], "O61": [0.93, 7.97, 6.17], "O67": [3.99, 8.57, 3.1], "O76": [0.66, 6.66, 8.5], "Si92": [2.59, 8.27, 6.53], "Si104": [3.46, 10.17, 3.24], "H111": [2.91, 7.59, 7.83]}}]}